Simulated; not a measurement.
{"formula": "LaSc2MgCu4", "space_group": "R-3m", "property": "orbital make-up of the electronic states", "method": {"name": "r²SCAN, with Löwdin's projections of the states", "program": "our DFT code", "known_error": "In our tests on 61 crystals, our DFT code and VASP agreed within 0.05 eV on a centre and 1 point on a share nine times in ten, but another choice of orbitals often changes a share by 10 to 60% of itself, and typically moves a centre by 0.1 eV, or by 0.3 for an early metal's d and 0.7 for a metal's p."}, "notes": ["Our DFT code projects the states on free atoms' orbitals, made orthogonal by Löwdin's method, and our own script averages over energy, so counts and shares are approximate.", "A shell's centre is the mean energy of the middle 80% of its filled states, over all its element's atoms, and its marks are the means around their 10% and 90% points. Its count includes its share of the bonds, so a formally empty shell has one too.", "Energies are from the Fermi level, and states are counted down to −12 eV, or −17 for La 5d and Sc 3d. A shell may have gaps between its marks, so its centre is a mean and needn't be a level. Weight in a distant band can pull a mark far out, and the centre too.", "Densities of states are of both spins, and are converged to about 5%, except beside narrow peaks and in dips. Those at the Fermi level are averaged over about 0.1 eV, so beside a steep edge they take in its tail.", "The rest of the states lies in shells that aren't named, such as most elements' outer s, or in no orbital, as between the atoms. Most metals' empty p shells aren't projected on, so their neighbours' counts and shares take in part of that weight.", "The d shells of La and Sc are wide enough to take in part of the neighbours' states, so their weight in the filled states and at the Fermi level can be too high.", "The f shell of La is empty in the free atom, so its count is mixed in from other states, and its weight in the filled states and at the Fermi level depends much on the projection."], "structure": {"cell": {"a": 4.556, "c": 25.467}, "sites": [["La", "3a", 0, 0, 0], ["Sc", "6c", 0, 0, 0.2342], ["Mg", "3b", 0, 0, 0.5], ["Cu", "6c", 0, 0, 0.1205], ["Cu", "6c", 0, 0, 0.4014]], "relaxed_in": "r²SCAN", "starting_structure": "a calculated one from the Alexandria database"}, "values": {"filled_shells": {"La 5d": {"electrons_per_atom": 2.5, "centre_eV": -1.65, "lower_mark_eV": -4.1, "upper_mark_eV": -0.2}, "La 4f": {"electrons_per_atom": 0.1, "centre_eV": -1.56, "lower_mark_eV": -3.6, "upper_mark_eV": -0.1}, "Sc 3d": {"electrons_per_atom": 2.0, "centre_eV": -1.72, "lower_mark_eV": -4.1, "upper_mark_eV": -0.2}, "Cu 3d": {"electrons_per_atom": 9.7, "centre_eV": -3.25, "lower_mark_eV": -3.8, "upper_mark_eV": -2.7}}, "states_at_the_fermi_level_per_eV_per_atom": 0.65, "mean_states_per_eV_per_atom_in_ranges_from_the_fermi_level": {"−1.5 to 0 eV": 0.53, "−0.3 to 0 eV": 0.63, "0 to 0.3 eV": 0.59, "0 to 1.5 eV": 0.74}, "shares_at_the_fermi_level_percent": {"Sc 3d": 43, "La 5d": 21, "Cu 3d": 6, "La 4f": 2, "the rest": 27}, "states_at_the_fermi_level_per_eV_per_atom_of_its_element": {"La 5d": 1.09, "La 4f": 0.11, "Sc 3d": 1.12, "Cu 3d": 0.083}}, "ground_state": {"method": "r²SCAN", "program": "our DFT code", "energy_above_hull_meV_per_atom": 86, "magnetic_order": "none"}, "notes_on_the_results": {"notes": ["Within 1.5 eV of the Fermi level the density of states, per eV and atom and averaged over about 0.1 eV, is highest (1.28) at +1.05 eV. It stays above half of that from +0.83 to +1.28 eV. Within 1.5 eV of the Fermi level it is lowest (0.25) at −1.25 eV."]}, "run_times": {"this_property": ["Our DFT code, r²SCAN single point with density of states (8 atoms, 9×9×9 k-mesh, 17×17×17 k-mesh for the density of states): 27 s on 16 vCPUs (AMD EPYC)."]}}